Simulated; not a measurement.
{"formula": "Sc4SnC2Bi", "space_group": "P-6m2", "property": "electric field gradients and quadrupole couplings", "method": {"name": "r²SCAN", "program": "dft", "known_error": "In our tests on 74 crystals, 83 quadrupole couplings of various elements lay typically 10% from the measured ones, and within 25% four times in five, though small ones can be far off."}, "notes": ["The gradients are for atoms at rest. Vzz is the tensor's principal value of largest size. A coupling is the size of eQVzz/h, for the isotope's tabulated quadrupole moment Q (Stone, IAEA, INDC(NDS)-0833, 2021, and for Bi arXiv:2503.19488). A site's number counts its element's sites in the structure's order. The gradients are calculated with harder PAW data than usual, which can change the gradients at elements other than Bi by about a tenth.", "Spin–orbit coupling is left out, which can move the gradients at and beside Sn and Bi. In our tests it moved some heavy elements' by next to nothing, and Bi's in Bi₂Se₃ by over half."], "caution": "Some of these results are doubtful; see the notes after them.", "structure": {"cell": {"a": 3.412, "c": 14.706}, "sites": [["Sc", "2g", 0, 0, 0.3287], ["Sc", "2h", "1/3", "2/3", 0.1664], ["Sn", "1a", 0, 0, 0], ["C", "2i", "2/3", "1/3", 0.2506], ["Bi", "1d", "1/3", "2/3", 0.5]], "relaxed_in": "r²SCAN", "starting_structure": "a calculated one from the Open Quantum Materials Database"}, "values": {"sites": {"Sc1": {"Vzz_1e21_V_per_m2": 2.18, "asymmetry": 0.0, "isotope": "45Sc", "quadrupole_coupling_size_MHz": 11.6, "highest_NQR_line_MHz": 2.48}, "Sc2": {"Vzz_1e21_V_per_m2": 0.89, "asymmetry": 0.0, "isotope": "45Sc", "quadrupole_coupling_size_MHz": 4.72, "highest_NQR_line_MHz": 1.01}, "Sn": {"Vzz_1e21_V_per_m2": -40.0, "asymmetry": 0.0}, "C": {"Vzz_1e21_V_per_m2": 0.53, "asymmetry": 0.0}, "Bi": {"Vzz_1e21_V_per_m2": -80.1, "asymmetry": 0.0, "Vzz_axis": "along c", "isotope": "209Bi", "quadrupole_coupling_size_MHz": 818, "highest_NQR_line_MHz": 136}}}, "ground_state": {"method": "r²SCAN", "program": "dft", "energy_above_hull_meV_per_atom": 0, "magnetic_order": "none"}, "notes_on_the_results": {"notes": ["By Löwdin's projections, Bi's p orbital along the axis of Vzz holds 1.47 electrons, and the two across it 1.07 each on average. These counts move charge from anions to cations, so they compare only between sites with like neighbours, and to about 0.03 electron. In our tests such counts followed large changes of a gradient, but not always those of about 10%.", "At Sc1, Sc2, Sn and C, a coarser mesh of k-points may change the gradient by up to a quarter, or by 0.04 × 10²¹ V/m² where it is small."]}, "run_times": {"this_property": ["r²SCAN single point with electric field gradients (8 atoms, 3,456 k-points, 800 eV cutoff): 37 s on 16 vCPUs (AMD EPYC).", "r²SCAN single point with electric field gradients (8 atoms, 1,805 k-points, 800 eV cutoff): 61 s on 4 vCPUs (AMD EPYC).", "r²SCAN single point (8 atoms, 900 k-points): 23 s on 4 vCPUs (AMD EPYC).", "Together these used 15 vCPU-minutes."]}}